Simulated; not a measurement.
{"formula": "CrAu4", "space_group": "I4/m", "property": "lattice thermal conductivity", "of": {"temperature_K": 300}, "method": {"name": "the phonons' Boltzmann equation with three-phonon, four-phonon and isotope scattering but none by electrons or spins, and wave-like tunnelling between branches, on forces from r²SCAN", "program": "The DFT code, phono3py 4.13 and FourPhonon 1.3, with our own scripts for the force constants", "known_error": "In our test on six metals, against the lattice's part in published calculations that have the electrons' scattering, three came within 15% and three were about 2 to 4 times too high, and four carbides and nitrides that we checked for their high values were 4 to 9 times too high."}, "notes": ["The conductivity is a mean over directions, for the perfect lattice as it is at 0 K, whether or not that survives to this temperature.", "The force constants were fitted to the forces in 82 randomly displaced supercells, without the long-range forces of Born charges, which need a gap.", "The forces are those of its antiferromagnetic order at 0 K. Heat that the spins carry is left out, and so is their scattering of phonons.", "In r²SCAN the crystal has no gap, or one of under 0.1 eV. Heat that electrons carry, which is most of a good metal's, is left out, and so is their scattering of phonons. In our test, InAs, InSb and black phosphorus, whose calculated gaps are under 0.1 eV, came within 13% of their measured conductivities. Cu, TiC and θ-TaN came within 15% of the lattice's part in published calculations that have that scattering, but W was 4 times as high. Al was about 2 to 3.5 times as high as published even without it.", "The strongest bonds set the cubic forces' share, which says little of a loosely held atom.", "The carriers' medians are weighted by the heat that each mode carries, and that of the free path needn't be the product of the other two. These medians follow whichever modes still carry the heat, so more scattering can raise them.", "Branches are counted from the lowest at each wavevector.", "The phonons' mesh has 2,430 wavevectors, and a listed mode's share of the heat is that of all its equivalent wavevectors together. The modes nearest Γ also stand for the longer waves that the mesh misses, so their shares, and those of the lowest frequencies, depend on the mesh.", "Tunnelling between branches is in the conductivity, and is left out of the shares of the heat and of the medians. Tunnelling isn't calculated again for any figure in grains, with one isotope or without four-phonon scattering.", "The grains' walls are taken to scatter every phonon.", "The heat capacity and the diffusivity too are the vibrations' alone.", "The supercells' electrons are smeared by 0.2 eV, which weakens any anomaly that comes from the Fermi surface.", "Wavevectors q are in the reciprocal axes of the conventional cell.", "The values leave out spin–orbit coupling.", "The remaining notes are on the crystal's structure and ground state.", "r²SCAN can give a metal moments that are too large, or that the real one lacks, and can choose the wrong order."], "values": {"conductivity_W_per_m_K": 1.7, "conductivity_by_axis_W_per_m_K": {"a": 1.8, "b": 1.8, "c": 1.7}, "isotopically_pure_conductivity_W_per_m_K": 1.7, "conductivity_in_100_nm_grains_W_per_m_K": 1.4, "lattice_thermal_diffusivity_mm2_per_s": 0.74, "isochoric_heat_capacity_MJ_per_m3_K": 2.37, "heat_carriers": {"median_free_path_nm": 11, "median_speed_km_per_s": 1.5, "median_lifetime_ps": 5.9, "percent_of_heat_capacity_that_carries_half_the_heat": 1.4}, "frequency_below_which_heat_is_carried_cm-1": {"50%": 40, "90%": 86}, "percent_of_heat_by_frequency_cm-1": {"0 to 10": 4, "10 to 20": 19, "20 to 30": 14, "30 to 40": 13, "40 to 50": 14, "50 to 60": 11, "60 to 70": 6, "70 to 80": 6, "80 to 90": 5, "90 to 100": 4, "over 100": 4}, "percent_of_heat_by_branch": {"1": 25, "2": 19, "3": 33, "4": 4, "5": 2, "6": 5, "7 to 15": 12}, "modes_that_carry_the_most_heat": [{"branch": 3, "at": "q = (1/9, 0, 0)", "equivalent_wavevectors": 4, "frequency_cm-1": 19, "speed_km_per_s": 3.4, "lifetime_ps": 53, "percent_of_heat": 5.6}, {"branch": 3, "at": "q = (0, 0, 1/15)", "equivalent_wavevectors": 2, "frequency_cm-1": 17, "speed_km_per_s": 3.2, "lifetime_ps": 91, "percent_of_heat": 3.9}, {"branch": 3, "at": "q = (1/9, 0, 1/15)", "equivalent_wavevectors": 8, "frequency_cm-1": 27, "speed_km_per_s": 3.3, "lifetime_ps": 22, "percent_of_heat": 3.7}, {"branch": 3, "at": "q = (1/9, 1/9, 0)", "equivalent_wavevectors": 4, "frequency_cm-1": 28, "speed_km_per_s": 3.4, "lifetime_ps": 23, "percent_of_heat": 2.0}, {"branch": 1, "at": "q = (1/9, 0, 0)", "equivalent_wavevectors": 4, "frequency_cm-1": 9, "speed_km_per_s": 2.1, "lifetime_ps": 51, "percent_of_heat": 2.0}, {"branch": 3, "at": "q = (1/9, 1/9, 1/15)", "equivalent_wavevectors": 8, "frequency_cm-1": 33, "speed_km_per_s": 3.3, "lifetime_ps": 13, "percent_of_heat": 1.9}, {"branch": 2, "at": "q = (1/9, 0, 1/15)", "equivalent_wavevectors": 8, "frequency_cm-1": 13, "speed_km_per_s": 1.7, "lifetime_ps": 29, "percent_of_heat": 1.4}, {"branch": 3, "at": "q = (1/9, 0, 2/15)", "equivalent_wavevectors": 8, "frequency_cm-1": 40, "speed_km_per_s": 3.1, "lifetime_ps": 11, "percent_of_heat": 1.3}], "heat_capacity_weighted_anharmonic_linewidth_percent_of_frequency": 3.6, "cubic_forces_at_classical_thermal_displacements_percent_of_harmonic": 22, "four_phonon_percent_of_heat_carrying_phonons_scattering": 13, "tunnelling_percent_of_conductivity": 8}, "structure": {"cell": {"a": 6.432, "c": 4.124}, "sites": [["Cr", "2a", 0, 0, 0], ["Au", "8h", 0.203, 0.397, 0]], "relaxed_in": "r²SCAN", "starting_structure": "a calculated one from the Materials Project"}, "ground_state": {"method": "r²SCAN", "program": "dft", "energy_above_hull_meV_per_atom": 0, "magnetic_order": "antiferromagnetic"}, "notes_on_the_results": {"notes": ["The conductivity would be 15% higher without four-phonon scattering, and 1% higher in the relaxation-time approximation.", "Our own correction for the longest sound waves, which phono3py's mesh samples poorly, gives 10% of the conductivity.", "A separate calculation of its harmonic spectrum, by frozen waves, found no imaginary mode at its own wavevectors."]}, "run_times": {"this_property": ["Drawing of randomly displaced supercells: 1 s on 4 vCPUs (Intel Xeon).", "r²SCAN single point, 86 runs (spin-polarised): from 1.9 min (30 atoms, 48 k-points) to 24 min (50 atoms, 4×4×4 k-mesh) on 16 vCPUs, summing to 9.8 h.", "phono3py and FourPhonon, phonon Boltzmann transport with three-phonon scattering and randomly sampled four-phonon processes, after a fit of force constants to given forces (5 atoms, 2,430 three-phonon q-points): 3.4 min on 16 vCPUs (Intel Xeon).", "Together these used 158 vCPU-hours."]}}